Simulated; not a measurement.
{"formula": "La6Ir2O", "space_group": "P2_1/c", "property": "Bader charges", "method": {"name": "r²SCAN, with Bader's analysis of the density", "program": "our DFT code", "known_error": "In our tests on over 100 crystals, our DFT code's and VASP's mean charges of an element differed by 0.01 e in the median, and by about 0.3 e at most, in perchlorates, where our DFT code's match a calculation with all the electrons."}, "notes": ["Sites are numbered by element in the order of the structure's list, and are given only where an element's atoms differ by 0.05 e or more.", "A Bader charge is not an oxidation state: in a salt it's usually smaller, and in an alloy it also counts how the atoms share the space.", "Our own script averages the atoms' charges, and gives any maximum of the density on a bond between two like atoms of a non-metal or metalloid to those atoms.", "Electrons between the atoms, as in an electride, count as an atom's unless the density has a maximum there.", "The values leave out spin–orbit coupling."], "structure": {"cell": {"a": 6.713, "b": 7.318, "c": 11.991, "beta": 122.04}, "sites": [["La", "4e", 0.1133, 0.179, 0.438], ["La", "4e", 0.2525, 0.6581, 0.4313], ["La", "4e", 0.3652, 0.0481, 0.2366], ["Ir", "4e", 0.1817, 0.1083, 0.7352], ["O", "2a", 0, 0, 0]], "relaxed_in": "r²SCAN", "starting_structure": "a calculated one from the Alexandria database"}, "values": {"mean_charges_e": {"La": 1.0, "Ir": -2.29, "O": -1.44}, "charges_of_unlike_sites_e": {"La1": 0.91, "La2": 1.09, "La3": 1.01}, "mean_basin_volumes_Å3": {"La": 27.9, "Ir": 34.4, "O": 13.4}}, "ground_state": {"method": "r²SCAN", "program": "our DFT code", "energy_above_hull_meV_per_atom": 30, "magnetic_order": "none"}, "run_times": {"this_property": ["Our DFT code, r²SCAN single point with Bader charges (18 atoms, 200 k-points): 42 s on 16 vCPUs (AMD EPYC)."]}}